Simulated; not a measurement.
{"fragment": "COOH", "formula": "CHO2", "covered_by": "cod*, 2 in the cell, or 1.3 a nm²", "abbreviations": {"cod": "1,5-cyclooctadiene, C8H12"}, "face": "Ru(0001)", "about": "Part of a network of reactions for the thermal atomic layer deposition of Ru on itself. The slab was cut from the crystal at rev-vdW-DF2's lattice (a = 2.711, c = 4.276 Å), and is 6.4 Å thick, with its lowest 50% of atoms held. In rev-vdW-DF2's tests of this slab with Cl, CO and an adatom, a finer k-mesh than the energies' moved an energy of adsorption by up to 0.01 eV (0.5%), a wider cell (where the site was the same) by 0.01 eV (0.6%), and more held layers by 0.07 eV (3.3%), where the percentages are of those energies' mean size.", "method": "Plane-wave PAW DFT in our DFT code. rev-vdW-DF2 made the structures and vibrations, from starts that learned potentials proposed, and r²SCAN+rVV10, optB88-vdW and RPBE are single points on those structures. optB88-vdW is close kin to rev-vdW-DF2, so their agreement shows little. RPBE has no dispersion, so it binds large fragments too weakly, to the slab and to each other. A star marks what is adsorbed. Energies are electronic, with no zero-point energy unless they say so. PET-MAD ran with D3 dispersion. The slab is Ru100, with its lowest 50 atoms held, in a cell of 1.59 nm² by 25 Å, with a dipole correction. Its k-mesh is 2×2 shifted for structures and 3×3 shifted for energies, which are extrapolated from a Gaussian smearing of 0.2 eV. Each energy had a search for lower electronic states. rev-vdW-DF2's also tested for a magnet, and the other methods have spin only where it found one. In a bond or a structure the slab's atoms are marked (s) and the layer's (l), and z is from the slab's highest atom under the layer alone. Atoms count as bonded within 1.22 times the sum of their covalent radii plus 0.1 Å, and hollows of different stacking aren't told apart. Wavenumbers are with the slab held still, so by the reduced mass the stretch of a bond to one of its atoms is too low, by up to about half where that atom is much the lighter. The layer is held still too, so the stretch of a heavy atom's bond to one of its light atoms can be several times too low. The layer's copies are spectators, and whatever the equation names is added to them. Every structure has that same count, which stay whole on the slab but are arranged anew, and its energy is taken against the layer alone, as its own search arranged it, which needn't be the lowest way. What is added can squeeze the spectators into the rest of a small cell, which can cost more than on a wide face at this coverage. Only a metal atom that is added, bare or in a complex, may bond to spectators, and not if one of its ligands is their like. Any other bond to one counts as another species, and so as another step. Whether such a layer would form, or last at a process's temperature, isn't tested here.", "the_layer_alone_in_rev-vdW-DF2": {"copies_by_their_bonds": {"C to 2 Ru (×4); H to 1 Ru (×4)": 1, "C to 1 Ru (×4); H to 1 Ru (×2)": 1}}, "known_errors": ["Against 9 binding energies of H, O and small molecules on Ru, Rh and Ir, derived from measurements, the mean absolute error was 0.33 eV (29% of the mean size) in rev-vdW-DF2, 0.49 (43%) in r²SCAN+rVV10, 0.33 (29%) in optB88-vdW and 0.29 (25%) in RPBE. In rev-vdW-DF2, all of them were too strong. RPBE's error is mostly that of NH₃ and two alkanes, which it binds too weakly or not at all. In rev-vdW-DF2, 7 differences between them of over 0.2 eV (0.61 on average) were 25% off, and 100% had the right sign. So rev-vdW-DF2 missed our pass mark (0.2 eV and 25%, with differences under 50% off and 85% right in sign). Trends between faces are barely tested. No measured case had a halogen, a precursor or a large ligand, or was on Mo or a compound.", "That check is of clean faces. Among spectators only two values were checked, water's binding among O on Ru and CO's barrier to burning among O on Rh (with 0.44 of a layer, against the measured 0.5), and the mean absolute error was 0.18 eV (20% of the mean size) in rev-vdW-DF2, 0.33 (37%) in r²SCAN+rVV10, 0.18 (21%) in optB88-vdW and 0.27 (30%) in RPBE. These are too few for a pass.", "A lower arrangement may exist. A fragment that is no step's reactant has seldom had such a start.", "Of 161 random states and tops on covered faces, a search twice as long from another seed found one lower by over 0.1 eV for 29 (18%), by 1.12 eV at most, and only a higher one for 25. It found one for 1 of the 2 that had none.", "In 14 random cases with no spin in the narrower cells, VASP's r²SCAN+rVV10 gave the saddles' heights over their two ends within 0.008 eV of this program's on average (1.0% of their mean size), and 0.04 eV at worst."], "search": "The learned potential PET-MAD relaxed 73 starts, and then 32 changes to the lowest. Some were set aside, as a spectator broke up (5 starts). Another learned potential relaxed the lowest again. DFT relaxed 4 of the proposed structures.", "reaction": "2 H2O(g) + CH4(g) → COOH* + 3.5 H2(g)", "its_energy_eV": {"covered": {"rev-vdW-DF2": 0.88, "r²SCAN+rVV10": 0.96, "optB88-vdW": 0.81, "RPBE": 1.81, "range": "1.00 eV, 90% of their mean size (0.15 eV without RPBE)", "signs": "agree"}, "clean": {"rev-vdW-DF2": 1.01, "r²SCAN+rVV10": 1.11, "optB88-vdW": 0.96, "RPBE": 1.88}}, "rise_from_the_clean_face_eV": {"rev-vdW-DF2": -0.13, "r²SCAN+rVV10": -0.14, "optB88-vdW": -0.15, "RPBE": -0.06, "range": "0.09 eV, 75% of their mean size (0.02 eV without RPBE)", "signs": "agree"}, "in_rev-vdW-DF2": {"bonded": "O to 1 Ru; C to 1 Ru", "bonded_on_the_clean_face": "O to 1 Ru; C to 1 Ru", "bonds_to_the_slab_Å": {"O1–Ru(s)": [2.18], "C2–Ru(s)": [2.02]}, "own_bonds_Å": {"O1–C2": 1.27, "C2–O3": 1.35, "O3–H4": 0.98}, "bader_charge_e": -0.48, "bader_charges_e": {"O1": -1.12, "C2": 1.17, "O3": -1.09, "H4": 0.56}, "work_function_eV": {"the_layer_alone": 3.68, "with_it": 3.78}, "wavenumbers_cm-1": "49 124 149 255 337 476 590 690 1093 1212 1412 3514", "to_the_nearest_spectators_Å": ["O1–H(l) 2.68", "O1–H(l) 3.04"], "structure_Å": "O1 0.00 0.00 1.63; C2 0.63 -1.09 1.45; O3 1.00 -1.72 2.59; H4 1.46 -2.53 2.29; Ru(s) -0.33 0.51 -0.47; Ru(s) 1.04 -1.79 -0.40; H(l) 1.18 2.39 1.33; H(l) -2.98 -0.29 2.13"}, "notes": ["Some of the clean face's values are from a cell of another width."], "run_times": ["a search for a fragment's layers with the learned potential PET-MAD (260 atoms): 7,534 s on 16 vCPUs (AMD EPYC).", "anneals by molecular dynamics, and relaxations with a learned potential, and not DFT (140 atoms): 61 s on one shared H100.", "relaxations with a learned potential, and not DFT, 2 runs (140 to 144 atoms): 1 s each on one shared H100.", "rev-vdW-DF2 relaxation of a slab in our DFT code, 8 runs (140 to 144 atoms): 224 to 499 s each on 16 vCPUs (AMD EPYC, Intel Xeon).", "rev-vdW-DF2 single point on a slab in our DFT code, with a search for lower electronic states, 3 runs (140 to 144 atoms): 154 to 1,719 s each on 16 vCPUs (AMD EPYC, Intel Xeon).", "a search for a fragment's poses with the learned potential PET-MAD (104 atoms): 451 s on 16 vCPUs (AMD EPYC).", "a search for a fragment's poses among spectators with the learned potential PET-MAD (144 atoms): 723 s on 16 vCPUs (Intel Xeon).", "r²SCAN+rVV10 single point on a slab in our DFT code, with a search for lower electronic states, 2 runs (140 to 144 atoms): 442 to 619 s each on 16 vCPUs (AMD EPYC).", "optB88-vdW single point on a slab in our DFT code, with a search for lower electronic states, 2 runs (140 to 144 atoms): 120 to 165 s each on 16 vCPUs (AMD EPYC).", "RPBE single point on a slab in our DFT code, with a search for lower electronic states, 2 runs (140 to 144 atoms): 99 to 106 s each on 16 vCPUs (AMD EPYC).", "rev-vdW-DF2 force constants of an adsorbate by finite differences in our DFT code (144 atoms): 878 s on 16 vCPUs (AMD EPYC)."]}